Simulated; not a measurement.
{"formula": "SrFeOSe", "space_group": "Pnma", "property": "refractive index and optical absorption", "method": {"name": "r²SCAN by independent particles, moved to HSE06's gap, without excitons, local fields, phonons or spin–orbit coupling", "program": "dft", "known_error": "We have no test on magnets, and in our tests on 54 other crystals with direct gaps over 1.2 eV, it missed the refractive index measured below the gap by 3% on average."}, "notes": ["In a magnet one shift for all transitions is crude, and those within an ion's own shell, which colour many such crystals, are missing.", "The onsets share the error of HSE06's gap. In our tests on 44 magnetic insulators of 3d metals, HSE06 missed the measured gap, mostly an edge of absorption, by 0.7 eV on average, and was usually too wide.", "Coordinates of k are in the reciprocal axes of the conventional cell.", "The remaining notes are on the crystal's structure and ground state.", "r²SCAN can choose the wrong magnetic order, or give one to a crystal that really has none.", "r²SCAN puts the magnetic metals Cr, Fe and Co too low in energy beside many of their compounds, so this crystal's energy above the hull may be too high."], "caution": "The crystal's structure or ground state is in some doubt; see the notes after the results.", "structure": {"cell": {"a": 6.147, "b": 4.152, "c": 13.07}, "sites": [["Sr", "4c", 0.2445, 0.25, 0.0878], ["Fe", "4c", 0.1358, 0.25, 0.7974], ["O", "4c", 0.3293, 0.25, 0.6849], ["Se", "4c", 0.2438, 0.25, 0.401]], "relaxed_in": "r²SCAN", "starting_structure": "a calculated one from the Open Quantum Materials Database"}, "values": {"refractive_index_at_long_wavelengths": 2.19, "electronic_permittivity": 4.79, "refractive_index_at_589_nm": 2.32, "refractive_index_at_589_nm_by_polarisation": {"along a": 2.27, "along b": 2.45, "along c": 2.22}, "birefringence_at_long_wavelengths": 0.16, "birefringence_at_589_nm": 0.227, "abbe_number": 8.7, "onset_of_direct_absorption_at_1_per_μm_eV": 2.84, "onset_above_band_gap_eV": 0.1, "onset_of_direct_absorption_at_10_per_μm_eV": 2.86, "direct_absorption_at_589_nm_per_μm": 0, "efficiency_of_an_ideal_solar_cell_0.5_μm_thick_by_direct_absorption_percent": 6.1}, "ground_state": {"method": "r²SCAN", "program": "dft", "energy_above_hull_meV_per_atom": 77, "magnetic_order": "antiferromagnetic"}, "notes_on_the_results": {"notes": ["Every transition is moved up by 1.36 eV, which makes the least direct gap 2.84 eV, as in HSE06. The band gap in HSE06 is 2.74 eV, and without phonons nothing is absorbed between the two.", "The transition across r²SCAN's least direct gap, at the zone-boundary point k = (0, 0.5, 0.5), is weak: its Kane energy 2|p|²/m is 0.07 eV, as a mean over polarisations (0.00 along a, 0.21 along b and 0.00 along c). Several states lie at each end, and the Kane energy is summed over those at one end. The first transition at that point whose mean Kane energy is 1 eV or more lies 1.83 eV higher. But absorption is strong just above that gap, so the transition across the least direct gap doesn't describe the edge.", "Up to 10 eV, the mean ε₂, smoothed by 0.1 eV, has 5 peaks, of which the lowest in energy and the most prominent are 2.1 at 3.0 eV, 1.7 at 3.5 eV, 3.5 at 4.7 eV and 6.0 at 5.9 eV.", "Sunlight (AM1.5G) offers 3.6 mA/cm² above the band gap of 2.74 eV, of which a film 500 nm thick on a mirror, with no reflection at its front, absorbs 2.7 by direct transitions. With only the radiative loss of a perfect absorber with that gap, a film's efficiency would be 6.1%.", "The remaining notes are on the crystal's structure and ground state.", "Without a U, the gap in r²SCAN of a compound with moments on an open d shell can be several times too narrow."]}, "run_times": {"this_property": ["HSE06 single point with band energies (16 atoms, 30 k-points, bands at 8 k-points, spin-polarised): 2.3 min on 16 vCPUs (Intel Xeon).", "r²SCAN single point with independent-particle optics (16 atoms, 120 k-points, 200 bands, k·p interpolation between the k-points, spin-polarised): 3.5 min on 16 vCPUs (Intel Xeon).", "r²SCAN single point with independent-particle optics (16 atoms, 120 k-points, 1 k-point for the optics, 63 empty bands, spin-polarised): 2.6 min on 16 vCPUs (Intel Xeon).", "Together these used 2.2 vCPU-hours."]}}